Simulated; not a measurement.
{"formula": "Li3Pb2US6", "space_group": "C2/m", "property": "refractive index and optical absorption", "method": {"name": "r²SCAN by independent particles, moved to HSE06's gap, without excitons, local fields, phonons or spin–orbit coupling", "program": "dft", "known_error": "We have no test on magnets, and in our tests on 54 other crystals with direct gaps over 1.2 eV, it missed the refractive index measured below the gap by 3% on average."}, "notes": ["Spin–orbit coupling, which is left out, splits a partly filled f shell, and may change the gap and this spectrum markedly.", "The onsets share the error of HSE06's gap. We have no test on such magnets, and in our tests on four magnetic dioxides of actinides HSE06 missed the measured gap by 0.3 eV on average.", "The remaining notes are on the crystal's structure and ground state.", "A partly filled 5f shell has several states in r²SCAN, and a calculation can end in one that is up to 0.1 eV per atom above the lowest, with another gap and another ranking of the magnetic orders.", "The ground state's moments on uranium are the spins alone, without the orbital moments that spin–orbit coupling brings. The real moments on uranium, and their order, may be quite different, or they may vanish.", "r²SCAN puts the filled 5f levels of uranium too high and the empty ones too low, so the real gap may be much wider than r²SCAN's.", "With spin–orbit coupling a gap in r²SCAN is usually too narrow, so it needn't be nearer the real one than the gap without.", "r²SCAN can choose the wrong magnetic order, or give one to a crystal that really has none."], "structure": {"cell": {"a": 6.978, "b": 12.564, "c": 6.533, "beta": 109.21}, "sites": [["Li", "2a", 0, 0, 0], ["Li", "4g", 0, 0.369, 0], ["Pb", "4h", 0, 0.1728, 0.5], ["U", "2d", 0, 0.5, 0.5], ["S", "4i", 0.2645, 0, 0.7426], ["S", "8j", 0.2257, 0.353, 0.7563]], "relaxed_in": "r²SCAN", "starting_structure": "a calculated one from the Alexandria database"}, "values": {"refractive_index_at_long_wavelengths": 2.6, "electronic_permittivity": 6.75, "refractive_index_at_589_nm": 2.84, "refractive_index_at_589_nm_by_polarisation": {"nearly perpendicular to the ab plane": 2.67, "at 8° from a": 2.89, "along b": 2.94}, "birefringence_at_long_wavelengths": 0.198, "birefringence_at_589_nm": 0.266, "abbe_number": null, "onset_of_direct_absorption_at_1_per_μm_eV": 2.44, "onset_above_band_gap_eV": 0.38, "onset_of_direct_absorption_at_10_per_μm_eV": 3.06, "direct_absorption_at_589_nm_per_μm": 0, "efficiency_of_an_ideal_solar_cell_0.5_μm_thick_by_direct_absorption_percent": 12.5}, "ground_state": {"method": "r²SCAN", "program": "dft", "energy_above_hull_meV_per_atom": 12, "magnetic_order": "antiferromagnetic"}, "notes_on_the_results": {"notes": ["Every transition is moved up by 0.62 eV, which makes the least direct gap 2.06 eV, as in HSE06. That is also its band gap.", "The transition across r²SCAN's least direct gap is forbidden or nearly so: its Kane energy 2|p|²/m is under 0.01 eV. The first transition at that point whose mean Kane energy is 1 eV or more lies 2.16 eV higher.", "Direct absorption that is under 1 per μm, but can still matter in a thick piece, begins at the least direct gap of 2.06 eV.", "Some polarisation reaches 1 per μm at 2.41 eV, and at 2.51 eV all of them do, a spread of 0.10 eV. The first polarisation lies along b and the last at 54° from a, 90° apart.", "Up to 9 eV, the mean ε₂, smoothed by 0.1 eV, has peaks of 4.6 at 3.5 eV, 13 at 5.2 eV and 4.7 at 8.2 eV.", "The mean index rises by 0.2526 from 656 to 486 nm, for an Abbe number of 7.3, which doesn't count, since the crystal absorbs at or near those wavelengths.", "Sunlight (AM1.5G) offers 13.3 mA/cm² above the band gap of 2.06 eV, of which a film 500 nm thick on a mirror, with no reflection at its front, absorbs 7.8. With only the radiative loss of a perfect absorber with that gap, a film's efficiency would be 12.5%.", "In a magnet one shift for all transitions is crude, and those within an ion's own shell, which colour many such crystals, are missing. With Pb and uranium, spin–orbit coupling could lower the edge by anything from almost nothing to about 1.2 eV, and no value from this spectrum is corrected for that. If p, d or f levels of Pb and uranium form a band edge, spin–orbit coupling mixes them, which can brighten a weak or forbidden transition, though not one that parity forbids, and can shrink the spread between polarisations. r²SCAN misplaces the f levels of uranium, so the transitions from or to them are unreliable."]}, "run_times": {"this_property": ["HSE06 single point with band energies, 2 runs (24 atoms, 12 k-points, bands at 4 k-points, spin-polarised): 4.3 to 7.4 min each on 16 vCPUs.", "PBEsol+U single point, 2 runs (24 atoms, 9 k-points, spin-polarised): 22 to 66 s each on 4 vCPUs (Intel Xeon).", "PBEsol+U search for the lowest filling of the orbitals (24 atoms, 9 k-points, spin-polarised, light settings): 42 s on 4 vCPUs (Intel Xeon).", "r²SCAN single point with independent-particle optics, 2 runs (24 atoms, 80 k-points, spin-polarised): 91 s (1 k-point for the optics, 59 empty bands) and 29 min (125 empty bands, k·p interpolation between the k-points) on 16 vCPUs (Intel Xeon).", "Together these used 11 vCPU-hours."]}}